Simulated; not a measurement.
{"formula": "Pd2HfIn", "space_group": "Fm-3m", "property": "relaxed structure and ground state", "method": {"name": "PBEsol", "program": "dft", "in_general": "The crystal is relaxed with density functional theory in a plane-wave PAW code, using PBEsol, a GGA functional, with spin. DFT starts from a learned potential's guess (PET-MAD or PET-OMat) where that lies near the starting structure, and from the starting structure too where the guess goes far. A few collinear magnetic orders are tried wherever a moment survives, and the relaxation keeps the starting symmetry unless such an order lowers it. All this is at 0 K, for perfectly ordered crystals, without zero-point energy, spin–orbit coupling, a Hubbard U or long-range dispersion forces."}, "values": {"volume_Å3_per_atom": 17.21, "density_g_per_cm3": 12.21, "formation_energy_eV_per_atom": -0.715, "band_gap_eV": 0.0, "magnetic_order": "none"}, "structure": {"cell": {"a": 6.505}, "sites": [["Pd", "8c", 0.25, 0.25, 0.25], ["Hf", "4a", 0, 0, 0], ["In", "4b", 0.5, 0.5, 0.5]], "relaxed_in": "PBEsol", "starting_structure": "a calculated one from the Materials Cloud three-dimensional crystals database, as copied in the data set Massive Atomic Diversity", "before_relaxation": {"space_group": "Fm-3m", "cell": {"a": 6.502}, "sites": [["Pd", "8c", 0.25, 0.25, 0.25], ["Hf", "4a", 0, 0, 0], ["In", "4b", 0.5, 0.5, 0.5]]}}, "notes_on_the_results": {"notes": ["Relaxed Pd₂HfIn: space group Fm-3m, 4 atoms in the primitive cell, 17.21 Å³ per atom, 12.21 g/cm³", "Neighbours: Pd has 4 Hf at 2.82 Å, 4 In at 2.82 Å and 6 Pd at 3.25 Å. Hf has 8 Pd at 2.82 Å and 6 In at 3.25 Å. In has 8 Pd at 2.82 Å and 6 Hf at 3.25 Å.", "Formation energy: −0.715 eV per atom, from fcc Pd (space group Fm-3m), hcp Hf (space group P6_3/mmc) and tetragonal In (space group I4/mmm).", "Magnetism: no moments. No lower state came from starting with parallel or opposed spins.", "Band gap (PBEsol): none, so it is a metal. The density of states at the Fermi level, averaged over about 0.1 eV, is 0.58 per eV per atom."]}, "run_times": {"this_calculation": ["PBEsol single point, 7 runs: from 3 s (4 atoms, 5×5×5 k-mesh, spin-polarised) to 7 s (8 atoms, 256 k-points, spin-polarised, light settings) on 4 vCPUs (AMD EPYC), summing to 32 s.", "PBEsol relaxation, 2 runs (4 atoms): 5 s (8×8×8 k-mesh, 5 steps) and 6 s (15×15×15 k-mesh, 2 steps) on 4 vCPUs (AMD EPYC).", "PBEsol single point with band energies (4 atoms, 9×9×9 k-mesh, bands at 108 k-points): 5 s on 4 vCPUs (AMD EPYC).", "Together these used 3.2 vCPU-minutes."]}}